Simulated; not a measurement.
{"formula": "Cr3O4", "space_group": "I4_1/amd", "property": "refractive index and optical absorption", "method": {"name": "r²SCAN+U by independent particles, moved to HSE06's gap, without excitons, local fields, phonons or spin–orbit coupling", "program": "dft", "known_error": "We have no test on magnets, and in our tests on 54 other crystals with direct gaps over 1.2 eV, it missed the refractive index measured below the gap by 3% on average."}, "notes": ["In a magnet one shift for all transitions is crude, and those within an ion's own shell, which colour many such crystals, are missing. Its magnetic order, with its orbitals, has less symmetry than the given structure, and so adds to any difference between polarisations. Domains, or warmth, would average that part out.", "The onsets share the error of HSE06's gap. In our tests on 44 magnetic insulators of 3d metals, HSE06 missed the measured gap, mostly an edge of absorption, by 0.7 eV on average, and was usually too wide.", "Coordinates of k are in the reciprocal axes of the conventional cell.", "The remaining notes are on the crystal's structure and ground state.", "In our tests on oxides, the gap in r²SCAN with a U missed measured ones by 0.5 eV on average, and was about as often too wide as too narrow.", "r²SCAN+U can choose the wrong magnetic order, or give one to a crystal that really has none."], "caution": "The crystal's structure or ground state is in some doubt; see the notes after the results.", "structure": {"origin_choice": 2, "cell": {"a": 6.201, "c": 7.571}, "sites": [["Cr", "4a", 0, 0.75, 0.125], ["Cr", "8d", 0, 0, 0.5], ["O", "16h", 0, 0.0443, 0.2391]], "relaxed_in": "r²SCAN+U (U = 1 eV on Cr)", "starting_structure": "a calculated one from the Open Quantum Materials Database"}, "values": {"refractive_index_at_long_wavelengths": 2.26, "electronic_permittivity": 5.11, "refractive_index_at_589_nm": 2.38, "refractive_index_at_589_nm_by_polarisation": {"across c": 2.37, "along c": 2.38}, "birefringence_at_long_wavelengths": 0.002, "birefringence_at_589_nm": 0.009, "abbe_number": 12, "onset_of_direct_absorption_at_1_per_μm_eV": 3.04, "onset_above_band_gap_eV": 0.28, "onset_of_direct_absorption_at_10_per_μm_eV": 3.34, "direct_absorption_at_589_nm_per_μm": 0, "efficiency_of_an_ideal_solar_cell_0.5_μm_thick_by_direct_absorption_percent": 4.1}, "ground_state": {"method": "r²SCAN+U", "program": "dft", "energy_above_hull_meV_per_atom": 81, "magnetic_order": "antiferromagnetic", "kind_of_order_is_decided_in_this_method": false}, "notes_on_the_results": {"notes": ["Every transition is moved up by 1.32 eV, which makes the least direct gap 2.92 eV, as in HSE06. The band gap in HSE06 is 2.75 eV, and without phonons nothing is absorbed between the two.", "The transition across r²SCAN+U's least direct gap, at the zone-boundary point k = (0, 0, 1), is weak: its Kane energy 2|p|²/m is 0.03 eV, as a mean over polarisations (0.05 across c and 0.00 along c). No transition at that point up to 3.0 eV higher has a mean Kane energy of 1 eV.", "The polarisations' onsets lie close together: their spread, from where one reaches 1 per μm to where all do, is 0.03 eV.", "Up to 10 eV, the mean ε₂, smoothed by 0.1 eV, has peaks of 3.2 at 3.6 eV, 3.5 at 5.2 eV and 7.1 at 8.4 eV.", "Sunlight (AM1.5G) offers 3.5 mA/cm² above the band gap of 2.75 eV, of which a film 500 nm thick on a mirror, with no reflection at its front, absorbs 1.8 by direct transitions. With only the radiative loss of a perfect absorber with that gap, a film's efficiency would be 4.1%.", "The remaining notes are on the crystal's structure and ground state.", "The lowest calculated mixture of competing phases rests on the fitted energy of Cr, with which that metal's compounds are usually off by 0.1 eV for each of its atoms, and seldom by over 0.3. Alloys and other metal-rich compounds of Cr are left out in r²SCAN+U, and one of them might lower the mixture.", "The magnetic order is undecided, since the states that were compared may fill their orbitals differently.", "In its magnetic order, a distortion shifts atoms by up to 0.03 Å, which is averaged out in the structure that is given."]}, "run_times": {"this_property": ["HSE06 single point with band energies (14 atoms, 75 k-points, bands at 7 k-points, spin-polarised): 51 s on 16 vCPUs (AMD EPYC).", "r²SCAN+U single point with independent-particle optics (14 atoms, 7×7×7 k-mesh, 132 bands, k·p interpolation between the k-points, spin-polarised): 79 s on 16 vCPUs (AMD EPYC).", "r²SCAN+U single point with independent-particle optics (14 atoms, 7×7×7 k-mesh, 1 k-point for the optics, 50 empty bands, spin-polarised): 46 s on 16 vCPUs (AMD EPYC).", "Together these used 47 vCPU-minutes."]}}